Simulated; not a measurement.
{"formula": "La3SbN2", "space_group": "Pmmn", "property": "electronic permittivity and Born charges", "method": {"name": "HSE06 perturbation theory, with the ions held, on the structure from r²SCAN", "program": "dft", "known_error": "In our tests of HSE06 on 19 crystals without moments, the electronic permittivity was typically 2% from the measured one, and at worst 35% too low."}, "notes": ["The structure's stability wasn't tested in HSE06.", "The values leave out spin–orbit coupling."], "caution": "Some of these results are doubtful; see the notes after them.", "values": {"electronic_permittivity": null, "refractive_index": null, "principal_refractive_indices": null, "birefringence": null, "reflectance_below_the_gap": null, "electronic_polarisability_Å3_per_formula_unit": null, "electronic_permittivity_tensor": null, "born_charges_e": null}, "structure": {"origin_choice": 2, "cell": {"a": 4.385, "b": 12.608, "c": 5.341}, "sites": [["La", "2a", 0.25, 0.25, 0.2226], ["La", "4e", 0.25, 0.0258, 0.7498], ["Sb", "2b", 0.25, 0.75, 0.3077], ["N", "4e", 0.25, 0.0588, 0.1826]], "relaxed_in": "r²SCAN", "starting_structure": "a calculated one from the Alexandria database"}, "ground_state": {"method": "r²SCAN", "program": "dft", "energy_above_hull_meV_per_atom": 13, "magnetic_order": "none"}, "notes_on_the_results": {"notes": ["The numbers that follow are only as calculated, and are too unsure to count as results. The response to a field didn't converge with the k-points of our usual mesh, and no finer one was run. In HSE06 the least direct gap is under our limit of 0.3 eV, below which the response to a field may not be converged.", "Electronic permittivity ε∞, with the ions held: 11.97 along a, 8.31 along b and 9.79 along c, with a mean of 10.02. Well below the gap and above the vibrations, the mean gives a refractive index of 3.166, and the birefringence is 0.577.", "Born charges in e, as means over directions: La1 +4.50, La2 +4.20 (principal values +3.59, +4.19 and +4.83), Sb −3.93 (principal values −5.49, −3.86 and −2.44), N −4.48.", "Where the gap without exact exchange is narrow or closed, as it is here, HSE06's electronic permittivity can be far off.", "The remaining notes are on the crystal's structure and ground state.", "In r²SCAN, a gap as narrow as this crystal's is often half the real one, or less."]}, "run_times": {"this_property": ["HSE06 single point (12 atoms, 24 k-points): 22 s on 16 vCPUs (Intel Xeon).", "HSE06 DFPT permittivity and Born charges with their ground state (12 atoms, 24 k-points): 6.7 min on 32 vCPUs (AMD EPYC).", "Together these used 3.7 vCPU-hours."]}}